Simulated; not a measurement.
{"formula": "Sr3FeSn2O9", "space_group": "P-3m1", "property": "relaxed structure and formation energy", "method": {"name": "r²SCAN+U (U = 2.5 eV on Fe)", "program": "dft", "known_error": "On oxides and halides with a U in our tests, it missed measured formation enthalpies by 0.03 eV per atom and volumes by 1% on average. Its competing phases and elements may have used any of our builds. Put on one zero, their energies agreed within 0.13 meV per atom in nine of ten, but about one magnetic run in fifty ended in another state."}, "notes": ["A learned potential took the relaxation's first steps, and DFT finished it. No distortion of lower symmetry was looked for, except any that an order of spins or orbitals brings, so the crystal may be unstable against one.", "The values with spin–orbit coupling rest on a further run, with no atom moved and the spins started along c. All the others leave it out.", "The hull is built from a list of measured and predicted phases of these elements, in the same method. Most of those were relaxed by a learned potential and then loosely by DFT, which in a few left the potential's cell as it was.", "The energies of the metals with a U, and of O₂, F₂ and Cl₂, each have a shift that is fitted to measured formation enthalpies.", "The states at the Fermi level are averaged over about 0.1 eV.", "A label such as Sr1 counts that element's sites, in the structure's order.", "The formation energy is relative to fcc Sr (ferromagnetic in r²SCAN, unlike the real metal; the moments lower that metal by about 8 meV per Sr atom), Fe's fitted energy, grey Sn and O₂'s fitted energy.", "Our list of phases has no other structure of this formula, so none was compared.", "r²SCAN+U can choose the wrong magnetic order, or give one to a crystal that really has none."], "caution": "Some of these results are doubtful; see the notes after them.", "structure": {"cell": {"a": 5.646, "c": 6.941}, "sites": [["Sr", "1a", 0, 0, 0], ["Sr", "2d", "1/3", "2/3", 0.3413], ["Fe", "1b", 0, 0, 0.5], ["Sn", "2d", "1/3", "2/3", 0.8294], ["O", "3e", 0.5, 0, 0], ["O", "6i", 0.163, 0.837, 0.6599]], "relaxed_in": "r²SCAN+U (U = 2.5 eV on Fe)", "before_relaxation": {"source": "a calculated one from the Alexandria database", "space_group": "P-3m1", "cell": {"a": 5.736, "c": 7.055}, "sites": [["Sr", "1a", 0, 0, 0], ["Sr", "2d", "1/3", "2/3", 0.3419], ["Fe", "1b", 0, 0, 0.5], ["Sn", "2d", "1/3", "2/3", 0.8295], ["O", "3e", 0.5, 0, 0], ["O", "6i", 0.164, 0.836, 0.6616]]}}, "values": {"formation_energy_eV_per_atom": -2.401, "energy_above_hull_meV_per_atom": 58, "band_gap_eV": 0.0, "states_at_fermi_level_per_eV_per_atom": 0.07, "unenhanced_sommerfeld_coefficient_mJ_per_K2_per_mol_of_atoms": 0.16, "density_g_per_cm3": 6.07, "volume_Å3_per_atom": 12.77, "magnetic_order": "ferromagnetic", "kind_of_order_is_decided_in_this_method": false, "net_moment_μB_per_formula_unit": 4.0, "formation_energy_with_spin_orbit_eV_per_atom": -2.398, "band_gap_with_spin_orbit_eV": 0.0, "states_at_fermi_level_with_spin_orbit_per_eV_per_atom": 0.07, "dimensions_of_bonding": 3, "is_polar": false, "nearest_neighbours_Å": {"Fe–O": 1.94, "Sn–O": 2.01, "Sr–O": 2.77}, "neighbours": {"Sr1": "12 O (6 at 2.82 and 6 at 2.85 Å) [SrO₁₂ cuboctahedron]", "Sr2": "12 O (3 at 2.77, 6 at 2.82 and 3 at 2.88 Å) [SrO₁₂ cuboctahedron]", "Fe": "6 O at 1.94 Å [FeO₆ octahedron]", "Sn": "6 O (3 at 2.01 and 3 at 2.04 Å) [SnO₆ octahedron]", "O1": "2 Sn at 2.01 Å (180° apart) and 4 Sr (2 at 2.82 and 2 at 2.88 Å)", "O2": "1 Fe at 1.94 Å, 1 Sn at 2.04 Å (Fe–O–Sn 180°) and 4 Sr (1 at 2.77, 2 at 2.82 and 1 at 2.85 Å)"}, "shortest_distances_of_other_pairs_Å": {"Sr–Sn": 3.39, "Sr–Fe": 3.44, "Sr–Sr": 3.93, "Fe–Sn": 3.98}, "lowest_mixture_of_other_formulas": [{"formula": "SrSnO3", "space_group": "Pnma", "share_of_atoms": 0.667, "formation_energy_eV_per_atom": -2.571, "structure_is_from": "the Materials Project"}, {"formula": "SrFeO3", "space_group": "Pm-3m", "share_of_atoms": 0.333, "formation_energy_eV_per_atom": -2.236, "structure_is_from": "the Materials Project"}], "energy_above_that_mixture_meV_per_atom": 58}, "notes_on_the_results": {"notes": ["Through its 12 O, Sr1 shares faces with 6 Sr, 2 Fe and 6 Sn, and corners with 12 Sr. Through its 12 O, Sr2 shares faces with 6 Sr, 3 Fe and 5 Sn, and corners with 12 Sr. Through its 6 O, Fe shares faces with 8 Sr, and corners with 6 Sn. Through its 6 O, Sn shares faces with 8 Sr, and corners with 3 Fe and 3 Sn (Sn–O–Sn 180°).", "The magnetic order is undecided, since the lowest states are too close to rank with confidence.", "The Fe ions lie on a symmetry axis and, by a rough count from the net moment, may have their d level partly filled, and no run started from a Jahn–Teller distortion that alternates from ion to ion. So r²SCAN+U could have missed a gap that needs such a distortion, or an order of the orbitals or charges.", "Occupations of the d shells' natural orbitals, out of 1 for each spin, with U = 2.5 eV on Fe: Fe, majority 1.00 × 3, 0.89 × 2 and minority 0.29 × 2, 0.14 × 3.", "The electrons with a U may settle in several states, and this is the lowest that a search found in this cell.", "Its Fermi level lies about 0.5 eV below a gap of about 1.6 eV, with 1 hole between them for every 15 atoms.", "The crystal comes out as a metal with its U, which suits insulators: a U favours moments, and an order of charges or orbitals that would open a gap can be missed."]}, "run_times": {"relaxation_and_ground_state": ["The learned potential PET-OMat, first guess at the structure, which DFT may not use (15 atoms): 7 s on 4 vCPUs (Intel Xeon).", "r²SCAN+U single point, 11 runs (15 atoms): from 7 s (36 k-points, spin-polarised, light settings) to 16 s (144 k-points, spin-polarised, light settings) on 4 vCPUs (AMD EPYC), summing to 2.3 min.", "r²SCAN+U single point, 8 runs (spin-polarised): from 11 s (30 atoms, 72 k-points, light settings) to 52 s (60 atoms, 150 k-points) on 16 vCPUs (AMD EPYC), summing to 2.9 min.", "r²SCAN+U search for the lowest filling of the orbitals, 2 runs (15 atoms, 18 k-points, spin-polarised, light settings): 9 to 10 s each on 4 vCPUs (AMD EPYC).", "r²SCAN+U relaxation (15 atoms, 243 k-points, spin-polarised, 5 steps): 17 s on 16 vCPUs (AMD EPYC).", "r²SCAN+U single point with band energies, 2 runs (15 atoms, 600 k-points, spin-polarised): 26 s (bands at 6 k-points) and 29 s (bands at 131 k-points) on 16 vCPUs (AMD EPYC).", "r²SCAN+U single point with density of states (15 atoms, 5×5×5 k-mesh, 10×10×10 k-mesh for the density of states, spin-polarised): 18 s on 16 vCPUs (AMD EPYC).", "r²SCAN+U+SOC single point with density of states (15 atoms, 5×5×5 k-mesh, 10×10×10 k-mesh for the density of states): 1.7 min on 16 vCPUs (AMD EPYC).", "Together these used 1.8 vCPU-hours."]}}